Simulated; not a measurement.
{"formula": "Ga2Se3", "space_group": "Cc", "property": "self-trapping of a carrier as a small polaron", "of": {"carrier": "hole"}, "method": {"name": "r²SCAN supercell at one k-point, searched from several distortions in PBEsol, with the carrier's self-interaction avoided by taking its energy from an orbital of the distorted, neutral cell and its forces from a run with a twentieth of it", "program": "VASP 6.6.1, with our DFT code for the permittivities", "known_error": "In 34 cases in oxides and halides, of which only three were free holes, it agreed with measurement on whether a carrier traps itself."}, "notes": ["A starting distortion around a single atom was calculated for Se, and for no other element.", "Only a few of the crystal's bonds and sites were distorted, so a trap elsewhere isn't ruled out.", "The remaining notes are on the crystal's structure and ground state.", "The gap in r²SCAN is typically 20 to 30% too narrow, by our tests."], "caution": "The crystal's structure or ground state is in some doubt; see the notes after the results.", "structure": {"cell": {"a": 6.727, "b": 11.829, "c": 6.696, "beta": 108.6}, "sites": [["Ga", "4a", 0, 0.085, 0], ["Ga", "4a", 0.032, 0.2514, 0.5036], ["Se", "4a", 0.1342, 0.4146, 0.3631], ["Se", "4a", 0.145, 0.2565, 0.8898], ["Se", "4a", 0.1617, 0.0782, 0.3849]], "relaxed_in": "r²SCAN", "starting_structure": "a measured one from the Crystallography Open Database"}, "values": {"trapping_energy_eV": 0.0}, "ground_state": {"method": "r²SCAN", "program": "our DFT code", "energy_above_hull_meV_per_atom": 0, "magnetic_order": "none"}, "notes_on_the_results": {"notes": ["The supercell has 50 atoms, and its images lie 10.9 Å apart. In that cell, at one mean-value k-point, away from Γ, VASP relaxed five starting distortions with PBEsol, in which none bound the hole, and then the likeliest of them with r²SCAN. In r²SCAN, at that k-point, the undistorted cell's highest filled orbital is 94% on Se and 6% on Ga, counting only what lies within spheres about the atoms.", "No self-trapped hole was found. From the likeliest starting structure it spread too far to count as localised in both functionals, even when the forces that it exerts on the atoms were artificially increased. So the trapping energy is given as 0. A large polaron, wider than the cell, isn't ruled out.", "The remaining notes are on the crystal's structure and ground state.", "Only estimates put some other structures of this formula higher, so one may still be lower. They rest partly on a stored DFT result in VASP's r²SCAN, shifted by a fit to the scale of our DFT code's r²SCAN, and partly on a structure that a learned potential relaxed, and DFT didn't."]}, "run_times": {"this_property": ["Our DFT code, r²SCAN single point (10 atoms, 36 k-points): 5 s on 4 vCPUs (AMD EPYC 9R05).", "Our DFT code, r²SCAN DFPT Γ-point phonons, permittivity and Born charges with their ground state (10 atoms, 4×4×4 k-mesh, 6×6×6 k-mesh for the density and further k-points of its own for the field's response): 2.1 min on 16 vCPUs (AMD EPYC).", "pydefect, finite-size charge corrections: 3 s on 4 vCPUs (AMD EPYC)."]}}